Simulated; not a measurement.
{"formula": "CaZr(AsO4)2", "space_group": "I-4m2", "property": "piezoelectric response", "method": {"name": "r²SCAN, from the Berry phases and stresses of strained cells, the Born charges and the vibrations at Γ, at 0 K", "program": "dft", "known_error": "In our tests of r²SCAN on three crystals like wurtzite, d₃₃ was 2 to 20% from the measured one, and a soft crystal's coefficients, or those whose electrons' and atoms' parts largely cancel, can be much further off."}, "notes": ["The coefficients are the independent ones of one domain, in Voigt's notation, with x along a and y in the plane of a and b. e is for a held strain, and d for a free crystal. Both change sign in the inverted crystal.", "The remaining notes are on the crystal's structure and ground state.", "The gap in r²SCAN is typically 20 to 30% too narrow, by our tests."], "structure": {"cell": {"a": 6.945, "c": 6.153}, "sites": [["Ca", "2a", 0, 0, 0], ["Zr", "2c", 0, 0.5, 0.25], ["As", "2b", 0, 0, 0.5], ["As", "2d", 0, 0.5, 0.75], ["O", "8i", 0.1916, 0, 0.6693], ["O", "8i", 0.3234, 0, 0.0622]], "relaxed_in": "r²SCAN", "starting_structure": "a calculated one, made by putting other elements into a structure from the Materials Project or the Crystallography Open Database and relaxing it with the learned potential PET-OMat"}, "values": {"largest_longitudinal_e_C_per_m2": 0.42, "largest_longitudinal_d_pC_per_N": 2.9, "largest_shear_d_pC_per_N": 6.6, "size_of_hydrostatic_d_pC_per_N": 0.0, "largest_longitudinal_g_mV_m_per_N": 27.8, "largest_thickness_coupling_k2_percent": 0.7, "largest_shear_thickness_coupling_k2_percent": 3.1, "largest_clamped_film_e31f_C_per_m2": 0.59, "largest_harvesting_figure_GPa": 3.4, "e_C_per_m2": {"e15": 0.46, "e31": 0.18}, "d_pC_per_N": {"d15": 6.6, "d31": 0.9}, "elastic_constants_GPa": {"C11": 259, "C12": 47.2, "C13": 98.3, "C33": 366, "C44": 69.5, "C66": 24.9}}, "ground_state": {"method": "r²SCAN", "program": "dft", "energy_above_hull_meV_per_atom": 9, "magnetic_order": "none"}, "notes_on_the_results": {"notes": ["The longitudinal e is largest in size along (x, y, z) = (0.82, 0.00, 0.58), at +0.42 C/m². Of that, +0.04 comes from the electrons with the atoms held, and +0.38 from the atoms' shifts, to which the vibration at 767 cm⁻¹ (81% O and 19% As, by kinetic energy) gives +0.30.", "A plate's most nearly longitudinal thickness vibration has a coupling k² of up to 0.7%, with the plate's normal along (x, y, z) = (0.84, 0.00, 0.54). Along it, the static permittivity with the cell held is 11.4, and the stiffness against stretching is 259 GPa. A shear thickness vibration's k² is up to 3.1%, with the normal along a. Its motion is along (x, y, z) = (0.00, 0.00, 1.00), with an e of 0.46 C/m² in size and a stiffness at zero field of 69.5 GPa. The static permittivity along that normal is 10.7.", "In a film that its substrate holds in the plane, the transverse coefficient e₃₁,f, which is the charge on its faces for a stretch in the plane, is up to 0.59 C/m² in size, with the film's normal along (x, y, z) = (0.89, 0.00, 0.45). With that normal, e₃₁,f is −0.59 C/m² for a stretch along (x, y, z) = (−0.45, 0.00, 0.89), against −0.21 for one across that. Of the −0.59, −0.03 comes from the electrons with the atoms held, and −0.56 from the atoms' shifts, to which the vibration at 767 cm⁻¹ (81% O and 19% As, by kinetic energy) gives −0.50. The harvesting figure e₃₁,f²/ε is up to 3.4 GPa, with the normal along (x, y, z) = (0.89, 0.00, 0.45), where the film's relative permittivity is 11.3.", "In size, the largest longitudinal d is 2.9 pC/N, along (x, y, z) = (0.82, 0.00, 0.58). The largest voltage coefficient g of a plate with electrodes on its faces, which is d over the free crystal's permittivity, both along its normal, is 27.8 mV m/N, along (x, y, z) = (0.83, 0.00, 0.56). The largest shear coefficient of any cut is 6.6 pC/N in size, with the field along a, and the shear in a plane that contains the field. The crystal isn't polar, so an equal pressure on all sides gives no polarisation."]}, "run_times": {"this_property": ["r²SCAN DFPT Γ-point phonons, permittivity and Born charges with their ground state (12 atoms, 4×4×4 k-mesh, further k-points of its own for the field's response): 21 s on 16 vCPUs (AMD EPYC).", "r²SCAN single point with Berry-phase polarisation, 5 runs (12 atoms, 5×5×5 k-mesh): 21 to 33 s each on 4 vCPUs (Intel Xeon), summing to 2.3 min.", "Together these used 15 vCPU-minutes."]}}